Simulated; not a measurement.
{"formula": "LaBr2Cl", "space_group": "P2_1/m", "property": "band gap", "method": {"name": "HSE06, without phonons or spin–orbit coupling, but for the values that name the coupling", "program": "dft"}, "notes": ["The change that spin–orbit coupling makes to the gap is from HSE06 made self-consistent with it.", "Coordinates of k are in the reciprocal axes of the conventional cell."], "structure": {"cell": {"a": 7.571, "b": 4.458, "c": 7.746, "beta": 116.61}, "sites": [["La", "2e", 0.1643, 0.25, 0.3326], ["Br", "2e", 0.1259, 0.25, 0.9106], ["Br", "2e", 0.5724, 0.25, 0.7071], ["Cl", "2e", 0.8167, 0.25, 0.4116]], "relaxed_in": "r²SCAN+rVV10", "starting_structure": "a calculated one from the Open Quantum Materials Database"}, "values": {"band_gap_eV": 4.82, "gap_type": "direct", "valence_top_at": "Γ", "conduction_bottom_at": "Γ", "least_direct_gap_eV": 4.82, "band_gap_with_spin_orbit_eV": 4.69, "least_direct_gap_with_spin_orbit_eV": 4.69}, "ground_state": {"method": "r²SCAN+rVV10", "program": "dft", "energy_above_hull_meV_per_atom": 0, "band_gap_eV": 3.73, "magnetic_order": "none"}, "notes_on_the_results": {"notes": ["The valence bands are as high at the zone-boundary point k = (0.5, 0, −0.5), to within 0.01 eV."], "on_the_method": {"known_error": "In our tests on ten ionic halides to which it gave 4 to 6 eV, HSE06 was 1.1 to 2.6 eV narrower than the measured band gap."}}, "run_times": {"this_property": ["HSE06 single point with band energies (8 atoms, 30 k-points, bands at 7 k-points): 7 s on 16 vCPUs (AMD EPYC).", "r²SCAN+SOC single point with band energies (8 atoms, 32 k-points, with a search for the band edges over many further k-points): 9 s on 16 vCPUs (AMD EPYC).", "HSE06+SOC single point with band energies (8 atoms, 30 k-points, bands at 2 k-points): 60 s on 16 vCPUs (AMD EPYC).", "r²SCAN single point, 2 runs (8 atoms): 5 s (45 k-points) and 8 s (180 k-points) on 4 vCPUs (AMD EPYC).", "r²SCAN single point with band energies, 2 runs (8 atoms, 45 k-points): 6 s (bands at 24 k-points) and 8 s (bands at 95 k-points) on 4 vCPUs (AMD EPYC).", "Together these used 22 vCPU-minutes."]}}